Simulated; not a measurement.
{"material": "amorphous SiO₂/largely crystalline HfO₂ with an oxide layer of 75% Ac and 25% Sr", "family": "dipole layers between amorphous silica and largely crystalline hafnia", "design": {"dopant": "Ac", "codopant": "Sr", "share": 25}, "added_cations_1e14_per_cm2": {"Ac": 5.44, "Sr": 1.81}, "method": "Learned potentials made this structure. NEP89 quenched the two films, and PET-MAD relaxed them, and then, with every mass set to 25 u, melted the middle of the stack at 5000 K, held it at 3200 K for 4.5 ps, cooled it to 1400 K in 9 ps and then to 100 K, and relaxed it. r²SCAN at 500 eV (PAW, Γ point, dipole correction) then relaxed it for up to 12 steps, towards 0.12 eV/Å. Atoms tagged 0 stayed where the potentials put them, and those tagged 2 moved as one body. The undoped stacks' and crystalline oxides' values were calculated beforehand in the DFT code, with the same PAW files. A threshold shift is the vacuum step of a blank, which is the same stack with a layer of HfO₂, less this stack's.", "check_against_measurements": "This method missed its check: for six elements, differences between mean shifts were 0.32 V off, where 0.25 was allowed and predicting no change gives 0.44. That supports a large change's direction, and not its size. The other quantities are unchecked. No measured shift was compared for Ac. Measured with Sr alone, in other stacks: the most negative of five caps of unknown dose (Kirsch et al., Applied Physics Letters, 2008), whose shifts were 0.25 to 0.6 V in size (Sivasubramani et al., VLSI Symposium 2007).", "limits": "There is no silicon channel, gate metal or fixed charge, and the layer was put at the interface by hand. The potentials have no explicit long-range electrostatics. PET-MAD's energies favour large dipoles more than r²SCAN's do, so it probably exaggerates differences between layers. The slab's free faces can set its gap. The melt's height is fixed by an assumed volume for each oxide, which the added thickness mostly repeats.", "note": "This is one small glass. Its step scatters from glass to glass by 0.6 to 1.2 V, depending on the layer, so only the mean of many is a prediction. A state's shares are as the DFT code divides it among the atoms, and another division would give other shares.", "zero_of_the_shifts": "The blank only adds HfO₂ to HfO₂, which should shift nothing, yet its vacuum step lies 0.26 ± 0.05 V from that of the stack with no layer, for an unknown cause. So the zero of these shifts is unsure by about that much, and those from the blank were mostly more negative than the measured ones.", "threshold_shift_of_all_cells_V": {"mean": -0.721, "standard_error": 0.079, "cells": 128, "mean_from_the_stack_with_no_layer": -0.456}, "r2SCAN": {"vacuum_step_hafnia_less_silica_eV": 0.241, "slab_gap_eV": 3.862, "highest_filled_state_shares": {"Si": 0.0, "O": 0.95, "Hf": 0.03, "Ac": 0.02, "Sr": 0.01}, "lowest_empty_state_shares": {"Si": 0.19, "O": 0.7, "Hf": 0.06, "Ac": 0.03, "Sr": 0.02}, "threshold_shift_V": -1.781, "largest_force_left_eV_per_angstrom": 0.53, "dopants": {"Ac": {"effective_coordination_number": 5.24, "oxygen_bond_angstrom": 2.504, "share_of_its_oxygens_on_Si": 0.17, "share_of_its_oxygens_on_Hf": 0.88}, "Sr": {"effective_coordination_number": 4.94, "oxygen_bond_angstrom": 2.482, "share_of_its_oxygens_on_Si": 0.55, "share_of_its_oxygens_on_Hf": 0.55}}, "Si_O_Si_bridges": 42, "oxygens_on_one_Si": 12, "O_O_bonds": 0}, "structure_from_the_learned_potentials": {"cell_angstrom": [10.5, 10.5, 30.0], "elements": "Si O Si O O O O Si Si Si O Si Si O O O O O Si O O O Si Si O O Si O O Si Si O Si O O O O O Si O O Si O O O O O Si Si O O O O Si Si O O O O O O Si Si O O O O Si O Si O O O Hf Hf O Hf Hf O Hf Hf O O O O O O O O O Hf Hf Hf O O O O O O O Hf Hf Hf Hf O O O O Hf O O O Hf O O Hf O O O O O Hf O O O O O Hf O O O O Hf O Hf Hf Hf Hf O O O O O Hf O Ac O O O Ac Ac Ac Sr O Sr O O O O O O Ac Ac", "tags": "1111100100001101100111010101011000010011100001010010110000011100101110112221112112112111112221111212111212121111121222121121221211121111121112211111111111111111111", "positions_angstrom": [[6.541, 6.734, 9.883], [8.722, 4.886, 17.846], [0.608, 3.647, 10.564], [5.622, 3.691, 12.023], [7.113, 0.733, 9.583], [4.228, 0.771, 6.084], [3.615, 0.023, 8.439], [0.505, 6.444, 10.186], [8.544, 1.323, 6.2], [1.654, 8.799, 6.704], [7.317, 7.693, 6.181], [6.32, 3.353, 6.236], [7.179, 4.084, 11.45], [7.359, 3.34, 10.004], [10.498, 6.438, 8.625], [7.084, 5.65, 11.043], [10.362, 5.06, 10.749], [3.289, 8.769, 6.535], [4.272, 9.977, 7.054], [6.729, 8.213, 10.347], [1.25, 6.808, 13.672], [7.685, 4.918, 14.9], [1.027, 1.058, 5.915], [6.513, 2.228, 9.212], [3.034, 5.487, 8.101], [5.055, 2.11, 9.916], [7.544, 6.204, 6.824], [0.069, 7.545, 11.296], [8.376, 9.32, 8.064], [4.439, 3.039, 11.074], [0.409, 0.059, 13.688], [3.107, 3.1, 7.21], [0.102, 6.146, 7.045], [7.594, 2.522, 5.651], [7.888, 10.376, 5.784], [10.164, 0.612, 15.012], [9.104, 5.886, 6.517], [1.35, 9.315, 8.246], [0.102, 0.94, 10.788], [9.642, 10.376, 10.058], [1.351, 3.375, 11.975], [2.081, 4.222, 7.745], [1.308, 1.248, 7.521], [0.946, 4.78, 6.738], [2.177, 1.953, 5.137], [10.103, 2.405, 10.334], [8.712, 1.345, 7.844], [8.142, 6.418, 14.692], [7.343, 9.203, 6.784], [6.665, 4.953, 6.244], [1.976, 0.475, 13.573], [1.139, 9.95, 5.657], [6.913, 7.459, 14.894], [3.48, 5.711, 9.634], [8.544, 0.18, 8.968], [5.803, 9.532, 7.176], [6.145, 2.661, 7.714], [0.892, 7.412, 6.396], [7.179, 6.339, 8.403], [7.931, 3.36, 12.666], [1.45, 3.735, 9.166], [10.471, 7.488, 12.949], [2.012, 0.276, 8.632], [4.918, 3.121, 5.399], [3.664, 4.335, 10.507], [10.025, 1.533, 5.555], [1.612, 0.677, 10.158], [8.646, 6.455, 17.507], [2.18, 6.441, 10.35], [3.613, 2.255, 5.91], [4.857, 6.501, 9.811], [9.086, 6.758, 13.393], [2.097, 9.791, 23.014], [9.103, 8.12, 24.144], [0.364, 5.683, 22.536], [3.782, 6.459, 20.599], [9.102, 2.757, 21.936], [6.33, 2.363, 13.888], [9.113, 4.694, 23.041], [3.645, 5.141, 18.776], [5.745, 7.006, 19.939], [7.354, 6.875, 24.272], [4.789, 4.123, 17.268], [7.273, 1.164, 21.697], [5.601, 1.728, 23.718], [2.11, 6.878, 18.708], [5.765, 8.979, 19.834], [4.649, 6.891, 18.156], [1.938, 9.693, 16.172], [7.197, 0.848, 18.18], [3.844, 0.392, 23.551], [7.345, 0.392, 23.563], [5.601, 8.128, 24.138], [3.048, 9.734, 19.683], [3.893, 3.759, 21.751], [1.63, 2.412, 15.297], [4.429, 2.198, 14.699], [3.856, 9.314, 24.854], [2.218, 4.738, 17.192], [9.104, 1.724, 23.734], [10.135, 0.343, 19.753], [2.452, 2.582, 13.429], [3.308, 1.218, 19.42], [3.864, 5.687, 22.534], [5.518, 4.878, 19.634], [2.103, 1.728, 23.716], [7.596, 6.475, 20.553], [2.092, 7.221, 22.337], [6.739, 0.134, 19.941], [3.544, 1.266, 21.633], [7.366, 3.74, 21.454], [5.357, 1.799, 19.898], [2.137, 2.849, 22.03], [5.614, 4.7, 23.031], [7.419, 2.034, 15.475], [0.343, 0.39, 23.561], [5.594, 7.22, 22.332], [3.853, 6.873, 24.275], [0.3, 6.255, 20.622], [0.349, 9.31, 24.863], [1.274, 1.274, 19.003], [5.55, 7.51, 16.456], [7.343, 9.313, 24.863], [9.723, 7.284, 18.367], [2.113, 4.698, 23.033], [0.354, 6.869, 24.281], [10.032, 10.324, 17.757], [7.369, 5.684, 22.534], [0.35, 3.732, 21.471], [3.164, 1.628, 17.352], [2.698, 3.385, 19.651], [5.602, 9.793, 23.002], [3.314, 3.369, 16.155], [0.451, 8.993, 20.405], [1.027, 0.973, 16.837], [9.346, 7.679, 20.34], [5.617, 2.806, 21.938], [2.1, 8.123, 24.143], [5.67, 9.414, 16.43], [8.488, 9.584, 20.085], [0.309, 1.165, 21.68], [9.106, 7.217, 22.336], [9.097, 9.787, 23.017], [2.223, 8.025, 20.31], [10.469, 9.011, 13.522], [4.025, 10.088, 14.715], [3.72, 1.978, 12.0], [4.116, 8.698, 12.808], [9.216, 6.767, 15.969], [6.851, 3.334, 18.28], [0.343, 3.918, 18.852], [8.04, 10.313, 16.278], [9.5, 3.279, 14.926], [10.343, 0.838, 12.359], [5.417, 9.953, 11.179], [3.82, 7.337, 15.391], [9.126, 2.162, 19.924], [3.11, 4.32, 14.247], [10.227, 2.522, 17.098], [7.166, 7.058, 17.749], [6.183, 0.583, 13.28], [3.551, 6.53, 13.093], [1.465, 7.437, 16.49]]}, "structure_after_r2SCAN": {"cell_angstrom": [10.5, 10.5, 30.0], "elements": "Si O Si O O O O Si Si Si O Si Si O O O O O Si O O O Si Si O O Si O O Si Si O Si O O O O O Si O O Si O O O O O Si Si O O O O Si Si O O O O O O Si Si O O O O Si O Si O O O Hf Hf O Hf Hf O Hf Hf O O O O O O O O O Hf Hf Hf O O O O O O O Hf Hf Hf Hf O O O O Hf O O O Hf O O Hf O O O O O Hf O O O O O Hf O O O O Hf O Hf Hf Hf Hf O O O O O Hf O Ac O O O Ac Ac Ac Sr O Sr O O O O O O Ac Ac", "tags": "1111100100001101100111010101011000010011100001010010110000011100101110112221112112112111112221111212111212121111121222121121221211121111121112211111111111111111111", "positions_angstrom": [[6.526, 6.84, 9.838], [8.96, 5.482, 17.857], [0.593, 3.676, 10.558], [5.685, 3.802, 11.919], [7.158, 0.802, 9.598], [4.228, 0.771, 6.084], [3.615, 0.023, 8.439], [0.506, 6.494, 10.192], [8.544, 1.323, 6.2], [1.654, 8.799, 6.704], [7.317, 7.693, 6.181], [6.32, 3.353, 6.236], [7.228, 4.231, 11.363], [7.41, 3.458, 9.926], [10.498, 6.438, 8.625], [7.113, 5.796, 10.992], [10.365, 5.102, 10.741], [3.289, 8.769, 6.535], [4.272, 9.977, 7.054], [6.685, 8.342, 10.214], [1.298, 6.812, 13.573], [8.178, 4.971, 15.09], [1.027, 1.058, 5.915], [6.573, 2.293, 9.211], [3.034, 5.487, 8.101], [5.106, 2.183, 9.874], [7.544, 6.204, 6.824], [0.071, 7.628, 11.259], [8.376, 9.32, 8.064], [4.491, 3.114, 11.025], [0.525, 0.178, 13.654], [3.107, 3.1, 7.21], [0.102, 6.146, 7.045], [7.594, 2.522, 5.651], [7.888, 10.376, 5.784], [10.31, 0.792, 14.958], [9.104, 5.886, 6.517], [1.35, 9.315, 8.246], [0.106, 0.964, 10.77], [9.675, 10.387, 10.016], [1.322, 3.401, 11.967], [2.081, 4.222, 7.745], [1.308, 1.248, 7.521], [0.946, 4.78, 6.738], [2.177, 1.953, 5.137], [10.094, 2.428, 10.311], [8.712, 1.345, 7.844], [8.171, 6.491, 14.626], [7.343, 9.203, 6.784], [6.665, 4.953, 6.244], [2.041, 0.685, 13.464], [1.139, 9.95, 5.657], [6.605, 6.982, 14.533], [3.476, 5.758, 9.624], [8.544, 0.18, 8.968], [5.803, 9.532, 7.176], [6.145, 2.661, 7.714], [0.892, 7.412, 6.396], [7.179, 6.339, 8.403], [8.018, 3.575, 12.58], [1.442, 3.739, 9.157], [10.54, 7.574, 12.93], [2.012, 0.276, 8.632], [4.918, 3.121, 5.399], [3.664, 4.382, 10.478], [10.025, 1.533, 5.555], [1.616, 0.706, 10.139], [8.675, 6.998, 17.445], [2.179, 6.498, 10.314], [3.613, 2.255, 5.91], [4.85, 6.557, 9.784], [9.095, 6.937, 13.335], [2.297, 10.453, 22.862], [9.303, 8.782, 23.992], [0.564, 6.345, 22.384], [3.962, 7.018, 20.421], [9.295, 3.416, 21.789], [6.461, 2.495, 13.768], [9.312, 5.356, 22.889], [3.809, 5.619, 18.608], [5.923, 7.528, 19.667], [7.553, 7.537, 24.12], [4.997, 4.726, 16.955], [7.466, 1.81, 21.548], [5.801, 2.39, 23.566], [2.176, 7.263, 18.548], [5.989, 9.505, 19.583], [4.659, 7.401, 17.982], [2.084, 10.074, 16.136], [7.35, 1.325, 18.066], [4.044, 1.054, 23.399], [7.545, 1.054, 23.41], [5.8, 8.79, 23.985], [3.226, 10.224, 19.574], [4.104, 4.397, 21.641], [1.829, 2.668, 15.216], [4.581, 2.433, 14.578], [4.055, 9.976, 24.702], [2.403, 5.092, 17.032], [9.303, 2.386, 23.582], [10.315, 0.934, 19.691], [2.59, 2.769, 13.374], [3.5, 1.702, 19.344], [4.063, 6.349, 22.382], [5.681, 5.379, 19.408], [2.302, 2.39, 23.564], [7.768, 7.107, 20.406], [2.292, 7.883, 22.185], [6.874, 0.698, 19.833], [3.735, 1.873, 21.485], [7.569, 4.396, 21.332], [5.548, 2.376, 19.753], [2.339, 3.516, 21.851], [5.814, 5.362, 22.879], [7.579, 2.178, 15.306], [0.542, 1.052, 23.409], [5.794, 7.882, 22.18], [4.053, 7.535, 24.123], [0.509, 6.963, 20.479], [0.549, 9.972, 24.71], [1.481, 1.79, 18.89], [5.587, 7.621, 16.225], [7.542, 9.975, 24.711], [9.68, 8.016, 18.181], [2.312, 5.36, 22.881], [0.554, 7.531, 24.129], [10.226, 10.799, 17.751], [7.568, 6.346, 22.382], [0.541, 4.397, 21.321], [3.431, 2.088, 17.276], [2.853, 3.912, 19.599], [5.802, 10.455, 22.85], [3.523, 3.739, 16.024], [0.632, 9.6, 20.287], [1.209, 1.356, 16.803], [9.497, 8.333, 20.206], [5.829, 3.453, 21.755], [2.299, 8.785, 23.991], [5.998, 9.472, 16.023], [8.651, 10.221, 20.044], [0.518, 1.819, 21.538], [9.306, 7.879, 22.184], [9.297, 10.449, 22.865], [2.34, 8.49, 20.122], [10.684, 9.086, 13.569], [4.135, 10.334, 14.658], [3.769, 2.044, 11.919], [4.112, 8.96, 12.696], [8.96, 7.387, 15.851], [7.1, 3.811, 17.949], [0.523, 4.394, 18.678], [8.252, 10.548, 16.304], [9.763, 3.317, 14.619], [10.309, 0.819, 12.322], [5.383, 10.123, 11.119], [3.795, 7.694, 15.276], [9.319, 2.779, 19.785], [3.277, 4.54, 14.067], [10.39, 2.923, 16.914], [7.122, 7.367, 17.706], [6.286, 0.761, 13.09], [3.738, 6.756, 13.024], [1.51, 7.801, 16.328]]}, "run_times": ["melt and quench of 2 cells with the learned potential PET-MAD, 64 runs (163 atoms): 2,123 to 6,211 s each on 4 vCPUs (AMD EPYC, Intel Xeon).", "r²SCAN relaxation, 128 runs (163 atoms): 343 to 2,501 s each on 16 vCPUs (AMD EPYC, Intel Xeon).", "HSE06 single point, 4 runs (163 atoms): 776 to 2,224 s each on 16 vCPUs (AMD EPYC, Intel Xeon)."]}